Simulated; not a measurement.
{"formula": "Tl2Ag2ThS4", "space_group": "C2/m", "property": "band gap", "method": {"name": "HSE06, without phonons or spin–orbit coupling, but for the values that name the coupling", "program": "dft", "known_error": "In our tests on 80 compounds of Cu or Ag, HSE06 missed the measured gap by 0.35 eV on average, and was usually too narrow."}, "notes": ["The change that spin–orbit coupling makes to the gap is from HSE06 made self-consistent with it.", "Coordinates of k are in the reciprocal axes of the conventional cell."], "structure": {"cell": {"a": 15.065, "b": 4.175, "c": 7.605, "beta": 111.48}, "sites": [["Tl", "4i", 0.1392, 0, 0.5709], ["Ag", "4i", 0.3183, 0, 0.0163], ["Th", "2a", 0, 0, 0], ["S", "4i", 0.1982, 0, 0.201], ["S", "4i", 0.4907, 0, 0.2396]], "relaxed_in": "r²SCAN+rVV10", "starting_structure": "a calculated one from the Alexandria database"}, "values": {"band_gap_eV": 2.02, "gap_type": "indirect", "valence_top_at": "Γ", "conduction_bottom_at": "zone-boundary point k = (0, 0, 0.5)", "least_direct_gap_eV": 2.12, "least_direct_gap_at": "zone-boundary point k = (0, 0, 0.5)", "band_gap_with_spin_orbit_eV": 1.94, "least_direct_gap_with_spin_orbit_eV": 2.04}, "ground_state": {"method": "r²SCAN+rVV10", "program": "dft", "energy_above_hull_meV_per_atom": 3, "band_gap_eV": 1.53, "band_gap_with_spin_orbit_eV": 1.45, "magnetic_order": "none"}, "run_times": {"this_property": ["HSE06 single point with band energies, 2 runs (9 atoms): 5 s (16 k-points, bands at 1 k-point) and 17 s (48 k-points, bands at 4 k-points) on 16 vCPUs (AMD EPYC).", "HSE06+SOC single point with band energies (9 atoms, 16 k-points, bands at 1 k-point): 69 s on 16 vCPUs (Intel Xeon).", "Together these used 24 vCPU-minutes."]}}